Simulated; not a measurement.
{"formula": "Ba2InAsTe5", "space_group": "Cmc2_1", "property": "band gap under pressure", "method": {"name": "r²SCAN+rVV10, from cells of slightly less and more volume with the shape and atoms relaxed, at 0 K", "program": "dft", "known_error": "In our tests of r²SCAN on nine mostly stiff crystals without moments, the gap's dE/d ln V was on average 1.0 eV from the measured one and its dE/dP 7 meV per GPa, though a soft crystal's error per GPa can be many times that."}, "notes": ["The slopes leave out spin–orbit coupling, which can change them.", "The remaining notes are on the crystal's structure and ground state.", "Without spin–orbit coupling, a narrow gap in r²SCAN+rVV10 of a compound of Sb, Te, Hg or Tl can be too wide as well as too narrow.", "With spin–orbit coupling a gap in r²SCAN+rVV10 is usually too narrow, so it needn't be nearer the real one than the gap without."], "caution": "Some of these results are doubtful; see the notes after them.", "values": {"gap_slope_with_pressure_meV_per_GPa": 15.0, "gap_slope_with_log_volume_eV": -0.51, "least_direct_gap_slope_with_log_volume_eV": 0.21, "hydrostatic_bulk_modulus_GPa": 33.9}, "structure": {"cell": {"a": 4.503, "b": 20.308, "c": 13.859}, "sites": [["Ba", "4a", 0, 0.1132, 0], ["Ba", "4a", 0, 0.1309, 0.3853], ["In", "4a", 0, 0.433, 0.2405], ["As", "4a", 0, 0.2208, 0.6683], ["Te", "4a", 0, 0.047, 0.6244], ["Te", "4a", 0, 0.281, 0.0369], ["Te", "4a", 0, 0.3039, 0.3184], ["Te", "4a", 0, 0.3503, 0.6906], ["Te", "4a", 0, 0.4969, 0.911]], "relaxed_in": "r²SCAN+rVV10", "starting_structure": "a calculated one from the Alexandria database"}, "ground_state": {"method": "r²SCAN+rVV10", "program": "dft", "energy_above_hull_meV_per_atom": 26, "band_gap_eV": 1.08, "band_gap_with_spin_orbit_eV": 0.93, "magnetic_order": "none"}, "notes_on_the_results": {"notes": ["With 2% less and more volume (steps of 0.02 in ln V), and the shape and atoms relaxed, the pressure changes by +0.71 and −0.65 GPa, which is a bulk modulus of 33.9 GPa. Each 1% of volume changes a by 0.23%, b by 0.41% and c by 0.36%.", "The r²SCAN+rVV10 gap changes by +11 meV when squeezed and by −10 meV when stretched, so dE/d ln V is −0.51 eV and dE/dP is 15.0 meV per GPa.", "The least direct gap changes by −4 meV when squeezed and by +4 meV when stretched, so its dE/d ln V is 0.21 eV and its dE/dP is −6.1 meV per GPa.", "A small strain leads to a lower energy, so the structure may be unstable, and these results are for it with its symmetry kept.", "A slope of under 1 eV in the volume is within the method's error, so even its sign is unsure."]}, "run_times": {"this_property": ["r²SCAN+rVV10 relaxation in a fixed cell, 6 runs (18 atoms, 81 k-points): from 37 s (5 steps) to 90 s (6 steps) on 16 vCPUs, summing to 6.7 min.", "r²SCAN+rVV10 single point with band energies, 3 runs (18 atoms, 20 k-points, bands at 25 k-points): 11 to 25 s each on 16 vCPUs, summing to 52 s.", "Together these used 2.0 vCPU-hours."]}}